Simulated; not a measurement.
{"material": "amorphous Si₇₉Mg₂₁ oxide", "family": "silicate glasses and oxynitrides", "design": {"base": "Si", "second": "Mg", "second_percent": 21, "third": null, "third_percent": 0, "fourth": null, "fourth_percent": 0, "nitrogen": 0}, "nominal_atomic_percent": {"Mg": 7.53, "O": 64.16, "Si": 28.32}, "method": "One cell of this glass, which learned potentials quenched from the melt and DFT then relaxed. One cell's values scatter about the glass's. Springs kept the hot anions from pairing. So fast a quench leaves more disorder than a real glass has, and the composition may really crystallise or unmix. VASP then calculated the cells in r²SCAN+rVV10 at one k-point, without spin. A cell counts as relaxed if no force is over 0.15 eV/Å. A learned potential proposes how the ions follow a strain or a field, and directions in which it slides are pinned. That can leave one cell's modulus a fifth too high. The moduli are Voigt's averages, an upper bound. Neighbours are counted within 1.32 times the cation's usual distance to its three nearest anions, and their means are over the cations. The mean bond length averages each kind of bond's median. The formation energy is from the elements' crystals and molecules, whose runs had their own cutoff and k-meshes, with no correction. The electrons' responses are plain r²SCAN's. The spectrum is of independent electrons on a finer mesh, with the empty bands raised by HSE06's shift. Tauc's line is fitted where α is 30,000 to 200,000 per cm, and no gap is given where it ends well below the cells' lowest transitions. The index is at 633 nm, from ε∞ in a finite field, with that spectrum's dispersion.", "check_against_measurements": {"summary": "Against measurements on dense films and bulk glasses of oxides and oxynitrides, this method's mean error, and its root-mean-square error in a change, were: density 1% low and 5% (45 cases); Young's modulus 18% low and 21% (29 cases); index 1% high and 3% (34 cases); dielectric constant κ 3% low and 37% (76 cases); Tauc gap 13% low and 23% (31 cases, and 1 with no value). Over amorphous materials of all sorts, they were 1% high and 2% for 50 bond lengths, and 1% high and 13% for 53 coordination numbers. No formation energy or thermal conductivity was compared.", "properties": {"density": {"bar": "met", "least_change_taken_as_resolved": "12%"}, "Young's modulus": {"bar": "missed, with an error in a change of 21% (23% among films), against a bar of 11% and 64% for predicting no change", "least_change_taken_as_resolved": "26%"}, "refractive index": {"bar": "missed, with an error in a change of 4.1% among films, against a bar of 3.5% and 19% for predicting no change", "least_change_taken_as_resolved": "7%"}, "dielectric constant κ": {"bar": "missed, with an error in a change of 37% (45% among films), against a bar of 15% and 90% for predicting no change", "least_change_taken_as_resolved": "57%"}, "Tauc gap": {"bar": "missed, with an error in a change of 23%, against a bar of 9% and 39% for predicting no change", "least_change_taken_as_resolved": "26%"}, "mean bond length": {"bar": "missed, with an error in a change of 2.7% among films, against a bar of 2% and 22% for predicting no change", "least_change_taken_as_resolved": "4%"}, "mean coordination number": {"bar": "missed, with an error in a change of 13% (15% among films), against a bar of 10% and 69% for predicting no change", "least_change_taken_as_resolved": "17%"}}}, "atoms_in_the_cell": {"Mg": 7, "O": 63, "Si": 28}, "density_g_per_cm3": 2.496, "youngs_modulus_gpa": 81.137, "mean_coordination": 4.029, "mean_bond_length_angstrom": 1.697, "formation_energy_ev_per_atom": -2.967, "bulk_modulus_gpa": 49.654, "shear_modulus_gpa": 33.046, "failures": [], "structure_from_the_learned_potential": {"cubic_cell_side_angstrom": 10.942, "positions_angstrom": {"Mg": [[0.512, 8.929, 2.755], [6.184, 7.173, 4.716], [4.899, 9.795, 6.107], [5.651, 0.525, 9.155], [3.375, 0.201, 4.122], [7.667, 4.884, 3.854], [9.314, 2.505, 2.254]], "O": [[10.787, 4.604, 9.195], [6.979, 2.8, 10.745], [5.339, 7.5, 8.851], [9.229, 2.112, 4.096], [9.381, 10.593, 5.142], [1.24, 10.548, 0.079], [7.753, 8.835, 8.98], [5.506, 3.241, 1.895], [9.18, 2.547, 9.351], [6.249, 6.199, 3.023], [10.5, 5.874, 1.493], [2.509, 3.906, 0.603], [4.366, 4.482, 3.889], [0.978, 8.831, 8.955], [9.802, 9.904, 10.172], [5.566, 9.703, 10.18], [10.037, 6.826, 9.987], [9.04, 1.381, 0.802], [9.581, 9.146, 2.593], [6.085, 5.162, 8.209], [3.373, 5.971, 1.864], [6.43, 3.183, 4.412], [3.113, 6.5, 4.672], [7.738, 7.578, 1.366], [7.195, 8.665, 3.726], [9.366, 10.695, 7.753], [2.324, 8.005, 6.757], [7.395, 1.163, 5.867], [0.194, 6.653, 7.618], [1.87, 4.555, 3.397], [8.663, 5.682, 7.94], [4.015, 5.539, 10.046], [0.476, 2.822, 2.151], [6.423, 5.35, 0.529], [5.067, 10.049, 4.163], [7.654, 0.493, 9.616], [5.206, 7.696, 0.955], [1.634, 6.216, 10.767], [0.63, 0.508, 6.344], [4.846, 7.868, 5.934], [2.521, 2.454, 6.819], [3.739, 5.948, 7.381], [5.147, 2.346, 6.588], [4.13, 1.839, 3.66], [2.525, 1.442, 1.156], [8.928, 6.681, 3.5], [3.623, 9.891, 0.876], [5.838, 9.983, 7.743], [7.526, 3.546, 6.809], [7.163, 5.831, 5.715], [0.802, 2.689, 4.939], [0.101, 2.634, 7.627], [1.925, 10.354, 2.769], [0.428, 8.282, 0.645], [10.323, 4.636, 3.781], [0.666, 2.457, 10.39], [10.873, 8.959, 6.503], [0.636, 7.171, 3.509], [8.023, 3.956, 2.07], [7.437, 0.334, 3.456], [3.572, 0.221, 6.103], [4.023, 1.206, 8.622], [6.093, 10.072, 1.715]], "Si": [[2.95, 5.433, 0.353], [2.332, 10.785, 1.252], [10.092, 5.932, 8.624], [1.529, 2.659, 0.807], [0.641, 3.593, 3.642], [1.016, 2.085, 6.429], [6.379, 6.666, 1.484], [6.128, 8.875, 8.851], [10.7, 3.007, 9.152], [3.189, 5.452, 3.428], [8.653, 10.188, 9.098], [6.399, 10.081, 3.296], [5.037, 3.082, 3.441], [7.342, 5.123, 7.158], [8.432, 0.865, 4.622], [0.366, 9.391, 10.359], [0.161, 6.704, 0.264], [6.762, 3.835, 1.071], [5.096, 9.287, 0.741], [10.298, 10.456, 6.447], [3.49, 7.027, 6.171], [4.767, 5.983, 8.656], [8.447, 8.098, 2.745], [6.587, 2.557, 5.944], [10.453, 6.148, 3.122], [8.269, 1.826, 10.469], [0.886, 8.106, 7.481], [3.812, 1.503, 7.08]]}}, "structure_relaxed_by_dft": {"cubic_cell_side_angstrom": 10.933, "positions_angstrom": {"Mg": [[0.505, 8.944, 2.773], [6.185, 7.161, 4.707], [4.891, 9.78, 6.103], [5.645, 0.532, 9.145], [3.357, 0.198, 4.123], [7.669, 4.885, 3.842], [9.303, 2.49, 2.249]], "O": [[10.766, 4.604, 9.22], [6.976, 2.795, 10.732], [5.326, 7.494, 8.837], [9.228, 2.108, 4.096], [9.371, 10.567, 5.13], [1.24, 10.556, 0.078], [7.748, 8.815, 8.966], [5.504, 3.239, 1.891], [9.174, 2.53, 9.343], [6.246, 6.186, 3.014], [10.506, 5.867, 1.496], [2.498, 3.913, 0.606], [4.362, 4.469, 3.893], [0.991, 8.827, 8.956], [9.799, 9.903, 10.16], [5.562, 9.692, 10.167], [10.024, 6.838, 9.984], [9.028, 1.359, 0.805], [9.57, 9.154, 2.579], [6.09, 5.154, 8.207], [3.376, 5.968, 1.866], [6.431, 3.177, 4.408], [3.12, 6.499, 4.669], [7.73, 7.576, 1.351], [7.18, 8.658, 3.713], [9.35, 10.68, 7.739], [2.339, 7.994, 6.764], [7.395, 1.153, 5.865], [0.2, 6.645, 7.622], [1.867, 4.553, 3.395], [8.661, 5.678, 7.932], [4.017, 5.535, 10.04], [0.467, 2.827, 2.145], [6.419, 5.345, 0.514], [5.047, 10.032, 4.158], [7.643, 0.483, 9.605], [5.192, 7.688, 0.95], [1.638, 6.229, 10.757], [0.619, 0.516, 6.348], [4.861, 7.852, 5.94], [2.519, 2.459, 6.807], [3.743, 5.924, 7.373], [5.143, 2.338, 6.582], [4.139, 1.821, 3.655], [2.523, 1.451, 1.169], [8.915, 6.683, 3.485], [3.612, 9.881, 0.875], [5.836, 9.985, 7.733], [7.528, 3.534, 6.809], [7.164, 5.817, 5.704], [0.8, 2.686, 4.93], [0.101, 2.658, 7.617], [1.923, 10.353, 2.774], [0.429, 8.289, 0.657], [10.31, 4.641, 3.786], [0.668, 2.448, 10.379], [10.88, 8.951, 6.5], [0.635, 7.18, 3.517], [8.024, 3.951, 2.063], [7.421, 0.337, 3.454], [3.562, 0.217, 6.102], [4.01, 1.211, 8.626], [6.081, 10.07, 1.709]], "Si": [[2.949, 5.437, 0.352], [2.329, 10.784, 1.254], [10.083, 5.932, 8.629], [1.524, 2.663, 0.807], [0.634, 3.595, 3.639], [1.012, 2.091, 6.423], [6.371, 6.661, 1.473], [6.121, 8.867, 8.837], [10.689, 3.007, 9.147], [3.19, 5.446, 3.427], [8.643, 10.173, 9.089], [6.381, 10.074, 3.291], [5.039, 3.072, 3.44], [7.344, 5.113, 7.152], [8.426, 0.856, 4.617], [0.37, 9.39, 10.355], [0.164, 6.713, 0.267], [6.759, 3.833, 1.062], [5.086, 9.281, 0.735], [10.288, 10.442, 6.439], [3.5, 7.013, 6.171], [4.768, 5.971, 8.652], [8.436, 8.102, 2.731], [6.586, 2.548, 5.941], [10.446, 6.154, 3.123], [8.261, 1.809, 10.46], [0.896, 8.098, 7.484], [3.804, 1.502, 7.08]]}}, "run_times": ["melt and quench on the learned potential PET-MAD-S 1.6 (with VASP's single points, to correct its pressure), 6 runs (98 to 100 atoms): 4,690 to 6,564 s each on 4 vCPUs (AMD EPYC).", "r²SCAN+rVV10 relaxation in VASP, 6 runs (98 to 100 atoms): 191 to 337 s each on 16 vCPUs (AMD EPYC, Intel Xeon).", "r²SCAN response to a field in VASP, 4 runs (98 to 100 atoms): 860 to 1,513 s each on 16 vCPUs (AMD EPYC, Intel Xeon).", "r²SCAN+rVV10 force constants in VASP, 4 runs (98 to 100 atoms): 515 to 823 s each on 16 vCPUs (AMD EPYC).", "r²SCAN+rVV10 elastic constants in VASP, 6 runs (98 to 100 atoms): 565 to 1,025 s each on 16 vCPUs (AMD EPYC, Intel Xeon).", "HSE06 levels in VASP, 4 runs (98 to 100 atoms): 151 to 178 s each on 16 vCPUs (AMD EPYC).", "r²SCAN optical spectrum in VASP, 4 runs (98 to 100 atoms): 352 to 1,173 s each on 16 vCPUs (AMD EPYC, Intel Xeon).", "r²SCAN response to a field in VASP (again, by damped steps, as the Born charges had missed their sum rule), 2 runs (98 to 100 atoms): 1,898 to 2,546 s each on 16 vCPUs (AMD EPYC)."]}